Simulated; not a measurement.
{"title": "Co-reactant's ligand exchange, on α-cristobalite SiO₂(101) with 4.9 single silanols per nm²: first HfBr₄ binds at O–H and loses Br as HBr; and in this step H₂S replaces the grafted group's Br with SH, releasing HBr", "sort": "co-reactant's ligand exchange", "process": "Steps of this sort occur in a co-reactant's half-cycle of atomic layer deposition. These molecules and this surface are one of many combinations that were calculated for comparison, and need not be a working process.", "equation": "O–HfBr₃* + H₂S → O–HfBr₂(SH)* + HBr", "notation": "A star marks what is bound to the surface. The atoms before a grafted atom count the surface's hydrogens that its ligands have taken, and it may be bonded to more.", "surface": "α-cristobalite SiO₂(101) with 4.9 single silanols per nm², carrying the product of O–H* + HfBr₄ → O–HfBr₃* + HBr. Its Hf atom is bonded to one O and one OH of the face's own", "molecules": ["HfBr₄, hafnium tetrabromide", "H₂S, hydrogen sulfide", "HBr, hydrogen bromide"], "series": [{"series": "on α-cristobalite SiO₂(101) with 4.9 single silanols per nm²: first MBr₄ binds at O–H and loses Br as HBr; and in this step H₂S replaces the grafted group's Br with SH, releasing HBr", "what_changes": "the central atom M", "here": "Hf"}, {"series": "on α-cristobalite SiO₂(101) with 4.9 single silanols per nm²: first HfL₄ binds at O–H and loses L as HL; and in this step H₂S replaces the grafted group's L with SH, releasing HL", "what_changes": "the ligand L", "here": "Br"}, {"series": "on α-cristobalite SiO₂(101) with 4.9 single silanols per nm²: first HfBr₄ binds at O–H and loses Br as HBr; and in this step HY replaces the grafted group's Br with Y, releasing HBr", "what_changes": "the molecule HY", "here": "H₂S"}], "method": {"slab": "The slab was cut from the bulk crystal, with two sheets of tetrahedra. Its lowest layers are held at the bulk's places, and their cut bonds are capped with H. Its top was annealed with the learned potential PET-MAD-S 1.6, and r²SCAN+rVV10 then chose among several forms. The cell has r²SCAN+rVV10's own lattice constants. For this record DFT relaxed all but the 40 held atoms of the slab's 115 (HfSi₃₂H₁₅O₆₄Br₃), in a periodic cell of 12.86 by 12.86 Å at 99° (1.63 nm²) that is 27.5 Å high.", "dft": "Plane-wave PAW DFT in our DFT code, with a cutoff of 540 eV (around which the plane waves fade out), the Γ point alone, Gaussian smearing of 0.01 eV and a dipole correction. Each gas is one molecule in a box, at the same cutoff. Structures were converged on r²SCAN+rVV10's own forces, to 0.03 eV/Å unless a doubt says otherwise, by our optimiser, in which a learned potential only chooses the next point. Each energy is then a single point with a search for lower electronic states, magnetic ones included. The values in HSE06-D3(BJ), rev-vdW-DF2, RPBE and ωB97M-V are such single points on r²SCAN+rVV10's structures, and not those methods' own minima or saddles. RPBE has no dispersion term, so can put a state that dispersion binds, as it does a large adsorbed molecule, far too high.", "search": "Paths were searched with the potential PET-MAD (PET-MAD-S 1.6, learned from r²SCAN without spin), with D3(BJ) added. From 8 choices of reacting atoms it relaxed 198 poses with the bonds half made, tried to climb from 31 of them to saddles, and drove the bonds from 20 other starts, and found 36 paths, repeats included. The choices were of these sorts: at the grafted Hf, with the molecule's hydrogen going straight to the Br; at the grafted Hf, with the molecule's proton passed on by an OH bonded to one Si; at the grafted Hf, with the molecule's proton passed on by an OH bonded to one Hf and one Si. A second learned potential made 154 further searches for saddles and relaxed 200 poses of the adsorbed gas. 8 of the lowest paths were then tried in DFT. The record gives one that runs downhill from the gas if there is one, and otherwise the lowest, preferring those without side reactions. Each saddle has a negative curvature in DFT, and was followed down on both sides. A lower path, or another reaction altogether, may exist. Any barrier between the gas and the path's start wasn't searched for in DFT.", "zero_point_terms": "They are harmonic, from the vibrations of 10 atoms at and around the reacting bonds, with all the others held. Each is for r²SCAN+rVV10's own states, and needn't suit a method whose value is between others.", "warnings": "The optimiser's points go through the program's interface for dynamics, which can warn of a trajectory's energy whenever the search jumps to an unrelated structure. A real change of electronic state at a given structure shows against its single point, and is then listed as a doubt."}, "known_errors": ["This sort of step missed our check against measurements. Against 4 measured apparent activation energies, of silanes with silica's OH and of water with Al–CH₃, with zero-point terms added, r²SCAN+rVV10 was off by 0.27 eV on average (31% of their mean size), and too low in 2. On the same structures the error was 0.26 eV (30%) in HSE06-D3(BJ), 0.28 eV (33%) in rev-vdW-DF2, 0.48 eV (56%) in RPBE. Of 5 differences over 0.3 eV between those cases, r²SCAN+rVV10 had the right sign in 3, and was off by 0.45 eV (55%) on average. One reference was measured in supercritical CO₂, and one is our slope through two measured rates. No barrier of a metal precursor, or on a nitride, was checked. As a rough test of energies, one molecule's ligand exchanges in r²SCAN+rVV10 released this share of a whole cycle's measured heat, which includes the film's condensation: 72% for Al₂O₃.", "In 97 random steps of this kind, searched with one potential, a second search with twice the tries found a path more than 0.1 eV lower, or one with no barrier, in 16, where barriers averaged 0.9 eV. Three slower ones hadn't ended, and neither search can find a mechanism that wasn't among its routes.", "On our structures, mostly of non-metals, VASP's single points repeated 133 of r²SCAN+rVV10's barriers to 0.008 eV on average (1% of their mean size), and 159 reaction energies to 0.012 eV (1%). A finer k-mesh moved such values by under 0.01 eV on average (under 1%), and by 0.17 eV at most.", "Energies are electronic ones, extrapolated to no smearing, with no zero-point, thermal or entropy terms and no spin–orbit coupling. They hold for this slab and coverage, and the slab's size wasn't varied for this case."], "reacting_bonds": {"site_and_mechanism": "at the grafted Hf, with the molecule's hydrogen going straight to the Br", "bonds_to_form": ["H117–Br114", "Hf112–S116"], "bonds_to_break": ["S116–H117"], "bonds_free_to_break_or_stay": ["Hf112–Br114"]}, "outcome": "One saddle was found on the path. The path's largest rise is from the path's start to the products apart.", "values": [{"quantity": "barrier", "definition": "The energy of the saddle less that of the path's start.", "eV": {"r²SCAN+rVV10": 0.96, "HSE06-D3(BJ)": 0.99, "rev-vdW-DF2": 0.88, "RPBE": 0.88, "ωB97M-V": 1.22}, "agreement": "The slab's 4 methods with dispersion span 0.34 eV, or 35% of r²SCAN+rVV10's value.", "zero_point_term_to_add_eV": {"r²SCAN+rVV10": -0.09}}, {"quantity": "saddle's energy from the gas", "definition": "The energy of the saddle less that of the reactants apart. It's negative where the saddle lies below the gas's level.", "eV": {"r²SCAN+rVV10": 0.44, "HSE06-D3(BJ)": 0.47, "rev-vdW-DF2": 0.44, "RPBE": 0.9, "ωB97M-V": 0.71}, "agreement": "The slab's 4 methods with dispersion agree on the sign, and span 0.27 eV, or 61% of r²SCAN+rVV10's value. RPBE, without dispersion, has the same sign as r²SCAN+rVV10.", "zero_point_term_to_add_eV": {"r²SCAN+rVV10": 0.0}}, {"quantity": "reverse barrier", "definition": "The energy of the saddle less that of the path's end.", "eV": {"r²SCAN+rVV10": 0.12, "HSE06-D3(BJ)": 0.19, "rev-vdW-DF2": 0.13, "RPBE": 0.27, "ωB97M-V": 0.26}, "agreement": "The slab's 4 methods with dispersion span 0.14 eV, or 117% of r²SCAN+rVV10's value.", "zero_point_term_to_add_eV": {"r²SCAN+rVV10": -0.03}}, {"quantity": "largest rise", "definition": "Each method's own largest rise from one state to a later one, between the reactants and the products, among the states that it calculated. In r²SCAN+rVV10 it's from the path's start to the products apart.", "eV": {"r²SCAN+rVV10": 1.2, "HSE06-D3(BJ)": 1.19, "rev-vdW-DF2": 1.08, "RPBE": 0.9, "ωB97M-V": 1.22}, "agreement": "The slab's 4 methods with dispersion span 0.14 eV, or 12% of r²SCAN+rVV10's value.", "zero_point_term_to_add_eV": {"r²SCAN+rVV10": -0.1}}, {"quantity": "adsorption energy", "definition": "The energy of the path's start less that of the reactants apart. It's negative where the gas binds, before it reacts. Only places near the reacting sites were searched.", "eV": {"r²SCAN+rVV10": -0.52, "HSE06-D3(BJ)": -0.52, "rev-vdW-DF2": -0.45, "RPBE": 0.02, "ωB97M-V": -0.51}, "agreement": "The slab's 4 methods with dispersion agree on the sign, and span 0.07 eV, or 13% of r²SCAN+rVV10's value.", "zero_point_term_to_add_eV": {"r²SCAN+rVV10": 0.09}}, {"quantity": "reaction energy", "definition": "The energy of the products apart less that of the reactants apart. It's negative where the step releases energy. The surface after was relaxed from this path's end, and may not be in its lowest form.", "eV": {"r²SCAN+rVV10": 0.68, "HSE06-D3(BJ)": 0.67, "rev-vdW-DF2": 0.63, "RPBE": 0.64, "ωB97M-V": 0.7}, "agreement": "The slab's 4 methods with dispersion agree on the sign, and span 0.07 eV, or 10% of r²SCAN+rVV10's value. RPBE, without dispersion, has the same sign as r²SCAN+rVV10.", "zero_point_term_to_add_eV": {"r²SCAN+rVV10": -0.02}}, {"quantity": "reaction energy to the lowest product found", "definition": "The same equation's energy, to the lowest product of a separate search over sites and conformers, which a learned potential proposed and DFT relaxed. No path to that product was calculated. This case's series take this value. Its route or site, before it relaxed: at the grafted Hf, with the molecule's hydrogen going straight to the Br. In it Hf112 is bonded to O98, O105, S116, Br113 and Br114; S116 is bonded to H118 and Hf112.", "eV": {"r²SCAN+rVV10": 0.6, "HSE06-D3(BJ)": 0.59, "rev-vdW-DF2": 0.55, "RPBE": 0.54, "ωB97M-V": 0.63}, "agreement": "The slab's 4 methods with dispersion agree on the sign, and span 0.08 eV, or 13% of r²SCAN+rVV10's value. RPBE, without dispersion, has the same sign as r²SCAN+rVV10."}, {"quantity": "reaction energy before anything leaves", "definition": "The energy of the path's end less that of the reactants apart.", "eV": {"r²SCAN+rVV10": 0.32, "HSE06-D3(BJ)": 0.28, "rev-vdW-DF2": 0.3, "RPBE": 0.63, "ωB97M-V": 0.45}, "agreement": "The slab's 4 methods with dispersion agree on the sign, and span 0.17 eV, or 53% of r²SCAN+rVV10's value. RPBE, without dispersion, has the same sign as r²SCAN+rVV10.", "zero_point_term_to_add_eV": {"r²SCAN+rVV10": 0.02}}, {"quantity": "desorption energy of what leaves", "definition": "The energy of the products apart less that of the path's end. It includes the surface's relaxation afterwards, and no barrier to it was searched for.", "eV": {"r²SCAN+rVV10": 0.36, "HSE06-D3(BJ)": 0.39, "rev-vdW-DF2": 0.33, "RPBE": 0.0, "ωB97M-V": 0.25}, "agreement": "The slab's 4 methods with dispersion agree on the sign, and span 0.14 eV, or 39% of r²SCAN+rVV10's value.", "zero_point_term_to_add_eV": {"r²SCAN+rVV10": -0.04}}], "rate_constants": {"about": "log₁₀ of rates in s⁻¹ over one saddle at one site, by harmonic transition-state theory. Each takes its method's energies, and r²SCAN+rVV10's quantum vibrations of the atoms that the zero-point terms cover, with those under 50 cm⁻¹ raised to that. The spread is that of the methods with dispersion. It isn't the whole error, since tunnelling, other paths, anharmonic motion and the other atoms' entropy are left out. None is given where a barrier is too low for the theory, or from a molecule that the method binds by under 3kT. They haven't been checked against measurements, and aren't rates of growth or etching.", "tables": [{"of": "From the gas over the saddle. It's for a free site and an ideal gas at 1 Torr, and holds while adsorbed molecules mostly desorb again. None is given where they would mostly fill the site. The products lie above this saddle, so the whole step can be far slower.", "rates": [{"celsius": 100, "log10_per_second": {"r²SCAN+rVV10": -4.3, "HSE06-D3(BJ)": -4.7, "rev-vdW-DF2": -4.3, "RPBE": -10.6, "ωB97M-V": -8.0}, "spread_in_decades": 3.7}, {"celsius": 200, "log10_per_second": {"r²SCAN+rVV10": -3.1, "HSE06-D3(BJ)": -3.4, "rev-vdW-DF2": -3.1, "RPBE": -8.1, "ωB97M-V": -6.0}, "spread_in_decades": 2.9}, {"celsius": 300, "log10_per_second": {"r²SCAN+rVV10": -2.3, "HSE06-D3(BJ)": -2.6, "rev-vdW-DF2": -2.3, "RPBE": -6.4, "ωB97M-V": -4.7}, "spread_in_decades": 2.4}, {"celsius": 400, "log10_per_second": {"r²SCAN+rVV10": -1.7, "HSE06-D3(BJ)": -1.9, "rev-vdW-DF2": -1.7, "RPBE": -5.2, "ωB97M-V": -3.7}, "spread_in_decades": 2.0}]}, {"of": "From the path's start over the saddle. The molecule can desorb instead, so this doesn't rank gases by how readily they react. The products lie above this saddle, so the whole step can be far slower.", "rates": [{"celsius": 100, "log10_per_second": {"r²SCAN+rVV10": 0.1, "HSE06-D3(BJ)": -0.4, "rev-vdW-DF2": 1.1, "RPBE": null, "ωB97M-V": -3.5}, "spread_in_decades": 4.6}, {"celsius": 200, "log10_per_second": {"r²SCAN+rVV10": 2.5, "HSE06-D3(BJ)": 2.1, "rev-vdW-DF2": 3.3, "RPBE": null, "ωB97M-V": -0.3}, "spread_in_decades": 3.6}, {"celsius": 300, "log10_per_second": {"r²SCAN+rVV10": 4.1, "HSE06-D3(BJ)": 3.8, "rev-vdW-DF2": 4.8, "RPBE": null, "ωB97M-V": 1.8}, "spread_in_decades": 3.0}, {"celsius": 400, "log10_per_second": {"r²SCAN+rVV10": 5.2, "HSE06-D3(BJ)": 5.0, "rev-vdW-DF2": 5.8, "RPBE": null, "ωB97M-V": 3.3}, "spread_in_decades": 2.5}]}, {"of": "Backwards from the path's end over the saddle. The molecule can desorb instead, so this doesn't rank gases by how readily they react.", "rates": [{"celsius": 100, "log10_per_second": {"r²SCAN+rVV10": 10.7, "HSE06-D3(BJ)": 9.7, "rev-vdW-DF2": 10.5, "RPBE": null, "ωB97M-V": 8.8}, "spread_in_decades": 1.9}, {"celsius": 200, "log10_per_second": {"r²SCAN+rVV10": 10.9, "HSE06-D3(BJ)": 10.2, "rev-vdW-DF2": 10.8, "RPBE": null, "ωB97M-V": 9.4}, "spread_in_decades": 1.5}, {"celsius": 300, "log10_per_second": {"r²SCAN+rVV10": 11.1, "HSE06-D3(BJ)": 10.4, "rev-vdW-DF2": 10.9, "RPBE": null, "ωB97M-V": 9.8}, "spread_in_decades": 1.3}, {"celsius": 400, "log10_per_second": {"r²SCAN+rVV10": 11.2, "HSE06-D3(BJ)": 10.6, "rev-vdW-DF2": 11.1, "RPBE": null, "ωB97M-V": 10.1}, "spread_in_decades": 1.1}]}]}, "states": {"about": "All of these are r²SCAN+rVV10's, unless a key names another method. An atom's number is its place in the cell, and a bonded neighbour is any atom within about 1.3 times the sum of the covalent radii, which at a saddle can be a mere contact. Energies count from the surface before the step, with any arriving gas far away. An imaginary wavenumber is from DFT's curvature along a direction that the optimiser's model gave, so its size is a lower limit. Stiff vibrations are the harmonic ones above 1300 cm⁻¹, of the atoms around the reacting bonds alone. A slab's gap and edges are those of the whole thin slab at its k-points, surface states and underside included, so they aren't the material's own. Where a molecule has no bound empty level, its LUMO is a state of its box. The dipole is the whole cell's, and is positive where its positive end is on top.", "in_order": [{"state": "the surface before the step", "is": "a minimum", "lengths_Å": {"Hf112–Br114": 2.51}, "stiff_vibrations_per_cm": [3547], "bonded_neighbours_Å": {"Hf112": "O98 1.92, O105 2.35, Br113 2.48, Br114 2.51, Br115 2.54", "Br114": "Hf112 2.51"}, "bader_charges_e": {"Hf112": 2.44, "Br114": -0.6}, "gap_eV": {"r²SCAN+rVV10": 4.51, "HSE06-D3(BJ)": 5.34}, "band_edges_from_the_vacuum_eV": {"r²SCAN+rVV10": {"highest_filled": -7.58, "lowest_empty": -3.07}, "HSE06-D3(BJ)": {"highest_filled": -8.09, "lowest_empty": -2.74}}, "dipole_e_Å": -0.45}, {"state": "the arriving gas", "is": "a molecule of H₂S", "lengths_Å": {"S116–H117": 1.34}, "stiff_vibrations_per_cm": [2703, 2716], "bonded_neighbours_Å": {"S116": "H118 1.34, H117 1.34", "H117": "S116 1.34"}, "bader_charges_e": {"S116": 0.05, "H117": -0.03}, "homo_lumo_gap_eV": {"r²SCAN+rVV10": 6.17, "HSE06-D3(BJ)": 6.44}}, {"state": "the path's start", "is": "a minimum", "energy_eV": -0.52, "lengths_Å": {"H117–Br114": 3.1, "Hf112–S116": 2.85, "S116–H117": 1.34, "Hf112–Br114": 2.58}, "stiff_vibrations_per_cm": [2681, 2697, 3413], "bonded_neighbours_Å": {"Hf112": "O98 1.93, O105 2.34, Br113 2.49, Br114 2.58, Br115 2.60, S116 2.85", "Br114": "Hf112 2.58", "S116": "H118 1.34, H117 1.34, Hf112 2.85", "H117": "S116 1.34"}, "bader_charges_e": {"Hf112": 2.46, "Br114": -0.63, "S116": 0.01, "H117": 0.02, "sum over the atoms from the gas": 0.07}, "gap_eV": {"r²SCAN+rVV10": 4.37, "HSE06-D3(BJ)": 5.21}, "dipole_e_Å": -0.13}, {"state": "the saddle", "is": "a saddle", "energy_eV": 0.44, "lengths_Å": {"H117–Br114": 1.62, "Hf112–S116": 2.56, "S116–H117": 1.74, "Hf112–Br114": 3.67}, "angles_deg": {"S116–H117–Br114": 166, "Hf112–Br114–H117": 49, "H117–S116–Hf112": 82, "Br114–Hf112–S116": 62}, "imaginary_wavenumber_per_cm": 68, "stiff_vibrations_per_cm": [2663, 3407], "bonded_neighbours_Å": {"Hf112": "O98 1.94, O105 2.29, Br113 2.47, Br115 2.51, S116 2.56", "Br114": "H117 1.62", "S116": "H118 1.35, H117 1.74, Hf112 2.56", "H117": "Br114 1.62, S116 1.74"}, "bader_charges_e": {"Hf112": 2.45, "Br114": -0.44, "S116": -0.42, "H117": 0.26}, "gap_eV": {"r²SCAN+rVV10": 3.88, "HSE06-D3(BJ)": 4.67}, "dipole_e_Å": -0.43}, {"state": "the path's end", "is": "a minimum", "energy_eV": 0.32, "lengths_Å": {"H117–Br114": 1.48, "Hf112–S116": 2.48, "S116–H117": 2.1, "Hf112–Br114": 5.23}, "stiff_vibrations_per_cm": [1943, 2664, 3480], "bonded_neighbours_Å": {"Hf112": "O98 1.93, O105 2.32, S116 2.48, Br113 2.48, Br115 2.53", "Br114": "H117 1.48", "S116": "H118 1.35, Hf112 2.48", "H117": "Br114 1.48"}, "bader_charges_e": {"Hf112": 2.44, "Br114": -0.28, "S116": -0.5, "H117": 0.22}, "gap_eV": {"r²SCAN+rVV10": 4.19, "HSE06-D3(BJ)": 5.01}, "dipole_e_Å": -0.45}, {"state": "the surface after the step", "is": "a minimum", "lengths_Å": {"Hf112–S116": 2.46}, "stiff_vibrations_per_cm": [2659, 3486], "bonded_neighbours_Å": {"Hf112": "O98 1.92, O105 2.35, S116 2.46, Br113 2.48, Br115 2.54", "S116": "H118 1.35, Hf112 2.46"}, "bader_charges_e": {"Hf112": 2.43, "S116": -0.54}, "gap_eV": {"r²SCAN+rVV10": 4.24, "HSE06-D3(BJ)": 5.08}, "band_edges_from_the_vacuum_eV": {"r²SCAN+rVV10": {"highest_filled": -7.32, "lowest_empty": -3.07}, "HSE06-D3(BJ)": {"highest_filled": -7.83, "lowest_empty": -2.75}}, "dipole_e_Å": -0.44}, {"state": "the leaving gas", "is": "a molecule of HBr", "lengths_Å": {"H117–Br114": 1.42}, "stiff_vibrations_per_cm": [2638], "bonded_neighbours_Å": {"Br114": "H117 1.42", "H117": "Br114 1.42"}, "bader_charges_e": {"Br114": -0.13, "H117": 0.13}, "homo_lumo_gap_eV": {"r²SCAN+rVV10": 6.8, "HSE06-D3(BJ)": 7.32}}]}, "structures": {"about": "Positions in Å of the reacting groups and the atoms that hold them, with the vacuum along +z. The slab is periodic in its plane, so two bonded atoms may be printed a cell apart. The minima and saddles are r²SCAN+rVV10's.", "the path's start": "O98 1.66 11.28 13.83; O105 4.67 11.27 14.06; Hf112 2.76 11.44 15.41; Br113 0.99 11.89 17.09; Br114 2.86 8.90 15.88; Br115 3.65 13.88 15.52; S116 4.79 11.33 17.41; H117 5.37 10.14 17.20; H118 5.77 12.02 16.80", "the saddle": "O98 1.75 11.18 13.87; O105 4.69 11.30 14.05; Hf112 2.86 11.55 15.41; Br113 1.14 11.52 17.17; Br114 2.36 7.91 15.59; Br115 3.63 13.92 15.64; S116 4.34 10.20 17.00; H117 3.34 8.89 16.43; H118 5.37 9.86 16.20", "the path's end": "O98 1.70 11.20 13.83; O105 4.67 11.34 14.08; Hf112 2.76 11.72 15.35; Br113 0.87 12.00 16.93; Br114 3.14 6.53 15.80; Br115 3.82 14.00 15.64; S116 3.68 9.91 16.76; H117 3.17 7.93 16.28; H118 4.90 9.79 16.22"}, "run_times": ["search for the lowest product with the learned potential PET-MAD and D3(BJ), 2 runs (117 to 118 atoms): 218 to 380 s each on 16 vCPUs (AMD EPYC, Intel Xeon).", "first guesses at the step's saddles with the learned potential PET-MAD and D3(BJ), 2 runs (117 to 118 atoms): 274 to 421 s each on 16 vCPUs (AMD EPYC, Intel Xeon).", "relaxations with a learned potential, and not DFT, 3 runs (115 to 118 atoms): 37 to 66 s each on one shared H100.", "checks of the proposed structures with the learned potential PET-MAD and D3(BJ), 3 runs (117 to 118 atoms): 22 to 393 s each on 8 vCPUs (AMD EPYC, Intel Xeon).", "r²SCAN+rVV10 relaxation in our DFT code, with the learned potential PET-MAD choosing the steps, 15 runs (112 to 118 atoms): 25 to 259 s each on 16 vCPUs (AMD EPYC, AMD EPYC 9755, Intel Xeon, Intel Xeon 6975P-C).", "r²SCAN+rVV10 single point in our DFT code, with a search for lower electronic states, 18 runs (112 to 118 atoms): 40 to 314 s each on 16 vCPUs (AMD EPYC, AMD EPYC 9755, Intel Xeon).", "r²SCAN+rVV10 relaxation of a molecule in our DFT code, with the learned potential PET-MAD choosing the steps, 3 runs (2 to 5 atoms): 14 to 29 s each on 8 vCPUs (AMD EPYC, AMD EPYC 9755).", "r²SCAN+rVV10 single point of a molecule in our DFT code, with a search for lower electronic states, 3 runs (2 to 5 atoms): 20 to 39 s each on 8 vCPUs (AMD EPYC, AMD EPYC 9755).", "search for the step's paths with the learned potential PET-MAD and D3(BJ) (118 atoms): 5,389 s on 16 vCPUs (AMD EPYC).", "searches for saddles and their ends with a learned potential, and not DFT, 3 runs (118 atoms): 8 to 93 s each on one shared H100.", "turning groups about their bonds, with no energies: 2 s on 4 vCPUs (AMD EPYC).", "r²SCAN+rVV10 search for saddles and their ends in our DFT code, with the learned potential PET-MAD choosing the steps (118 atoms): 1,694 s on 16 vCPUs (AMD EPYC).", "rev-vdW-DF2 single point in our DFT code, with a search for lower electronic states, 2 runs (115 to 116 atoms): 46 to 128 s each on 16 vCPUs (AMD EPYC, Intel Xeon).", "RPBE single point in our DFT code, with a search for lower electronic states, 2 runs (115 to 116 atoms): 41 to 47 s each on 16 vCPUs (AMD EPYC, Intel Xeon).", "HSE06-D3(BJ) single point in our DFT code, with a search for lower electronic states (116 atoms): 421 s on 16 vCPUs (AMD EPYC 9755).", "ωB97M-V single point in our DFT code, with a search for lower electronic states (116 atoms): 1,924 s on 16 vCPUs (AMD EPYC 9755).", "rev-vdW-DF2 single point of a molecule in our DFT code, with a search for lower electronic states, 2 runs (2 to 3 atoms): 12 to 21 s each on 8 vCPUs (AMD EPYC, AMD EPYC 9755).", "RPBE single point of a molecule in our DFT code, with a search for lower electronic states, 2 runs (2 to 3 atoms): 6 to 9 s each on 8 vCPUs (AMD EPYC, AMD EPYC 9755).", "HSE06-D3(BJ) single point of a molecule in our DFT code, with a search for lower electronic states, 2 runs (2 to 3 atoms): 11 to 25 s each on 8 vCPUs (AMD EPYC, AMD EPYC 9755).", "ωB97M-V single point of a molecule in our DFT code, with a search for lower electronic states, 2 runs (2 to 3 atoms): 30 to 68 s each on 8 vCPUs (AMD EPYC, AMD EPYC 9755).", "HSE06-D3(BJ) single point in our DFT code, with a search for lower electronic states (115 atoms): 21 s on one H200.", "ωB97M-V single point in our DFT code, with a search for lower electronic states (115 atoms): 36 s on one H200.", "rev-vdW-DF2 single points on 4 structures in our DFT code, with a search for lower electronic states (118 atoms): 380 s on 16 vCPUs (Intel Xeon).", "RPBE single points on 4 structures in our DFT code, with a search for lower electronic states (118 atoms): 335 s on 16 vCPUs (Intel Xeon).", "HSE06-D3(BJ) single points on 4 structures in our DFT code, with a search for lower electronic states (118 atoms): 1,612 s on 16 vCPUs (AMD EPYC 9755).", "ωB97M-V single points on 4 structures in our DFT code, with a search for lower electronic states (118 atoms): 2,809 s on 16 vCPUs (AMD EPYC 9R45).", "r²SCAN+rVV10 force constants by finite differences in our DFT code, 5 runs (115 to 118 atoms): 430 to 1,311 s each on 16 vCPUs (AMD EPYC, Intel Xeon).", "r²SCAN+rVV10 force constants by finite differences in our DFT code, 2 runs (2 to 3 atoms): 31 to 44 s each on 8 vCPUs (AMD EPYC, AMD EPYC 9755)."]}